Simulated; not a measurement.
{"formula": "SmMoO4F", "space_group": "P2_1/c", "property": "lattice thermal conductivity", "of": {"temperature_K": 600}, "method": {"name": "the phonons' Boltzmann equation with three-phonon, four-phonon and isotope scattering, and wave-like tunnelling between branches, on forces from r²SCAN", "program": "Our DFT code, phono3py 4.13 and FourPhonon 1.3, with our own scripts for the force constants", "known_error": "In our test of r²SCAN near 300 K on 7 crystals with such strongly damped phonons, it was typically a factor of 1.4 from the measured value, and mostly too low."}, "notes": ["The crystal is taken as perfectly ordered, and any mixing of its elements on one kind of site, as in a solid solution, would usually lower the conductivity, and greatly if their masses differ widely.", "The conductivity is a mean over directions, for the perfect lattice as it is at 0 K, whether or not that survives to this temperature.", "The force constants were fitted to the forces in 70 randomly displaced supercells, with Born charges found by perturbation theory in our DFT code with r²SCAN.", "The strongest bonds set the cubic forces' share, which says little of a loosely held atom.", "The carriers' medians are weighted by the heat that each mode carries, and that of the free path needn't be the product of the other two. These medians follow whichever modes still carry the heat, so more scattering can raise them.", "Branches are counted from the lowest at each wavevector.", "The phonons' mesh has 189 wavevectors, and a listed mode's share of the heat is that of all its equivalent wavevectors together. The modes nearest Γ also stand for the longer waves that the mesh misses, so their shares, and those of the lowest frequencies, depend on the mesh. The four-phonon rates are sampled at random, so the lifetime and share of a mode that is scattered mostly that way can be far off.", "Tunnelling between branches is in the conductivity, and is left out of the shares of the heat and of the medians.", "The 4f levels of Sm, which scatter phonons and hold heat in a real crystal, are left out.", "Wavevectors q are in the reciprocal axes of the conventional cell.", "Our tests of these vibrations against measurement had no crystal with a partly filled 4f shell in the core.", "The remaining notes are on the crystal's structure and ground state.", "Sm is calculated as trivalent, with its 4f electrons held in the core, so their moment and levels are left out. Its PAW file is pslibrary's, regenerated with an added f projector that was set by agreement with VASP.", "Sm's empty 4f level may really lie below the conduction band, and narrow the gap.", "The gap in r²SCAN is usually too narrow, unless a real 4f level lies inside it."], "caution": "Some of these results are doubtful; see the notes after them.", "values": {"conductivity_W_per_m_K": 1.2, "conductivity_by_axis_W_per_m_K": {"a": 1.2, "b": 1.1, "c": 1.4}, "isotopically_pure_conductivity_W_per_m_K": 1.2, "conductivity_in_100_nm_grains_W_per_m_K": 1.1, "conductivity_by_axis_within_one_100_nm_grain_W_per_m_K": {"a": 1.1, "b": 1.0, "c": 1.3}, "frequency_below_which_heat_is_carried_in_100_nm_grains_cm-1": {"50%": 53, "90%": 791}, "percent_of_heat_by_the_lowest_three_branches_in_100_nm_grains": 51, "lattice_thermal_diffusivity_mm2_per_s": 0.48, "isochoric_heat_capacity_MJ_per_m3_K": 2.58, "heat_carriers": {"median_free_path_nm": 8.6, "median_speed_km_per_s": 2.3, "median_lifetime_ps": 2.9, "percent_of_heat_capacity_that_carries_half_the_heat": 0.63}, "frequency_below_which_heat_is_carried_cm-1": {"50%": 46, "90%": 771}, "percent_of_heat_by_frequency_cm-1": {"0 to 100": 72, "100 to 200": 9, "200 to 300": 2, "300 to 400": 2, "400 to 500": 1, "500 to 600": 0, "600 to 700": 0, "700 to 800": 6, "800 to 900": 5, "over 900": 3}, "percent_of_heat_by_branch": {"1": 20, "2": 22, "3": 14, "4": 5, "5": 7, "6": 1, "7 to 84": 31}, "modes_that_carry_the_most_heat": [{"branch": 3, "at": "q = (0, 0, 1/7)", "equivalent_wavevectors": 2, "frequency_cm-1": 39, "speed_km_per_s": 5.1, "lifetime_ps": 6.2, "percent_of_heat": 3.8}, {"branch": 1, "at": "q = (0, 1/3, 0)", "equivalent_wavevectors": 2, "frequency_cm-1": 19, "speed_km_per_s": 2.1, "lifetime_ps": 26, "percent_of_heat": 3.7}, {"branch": 3, "at": "q = (1/9, 0, 0)", "equivalent_wavevectors": 2, "frequency_cm-1": 36, "speed_km_per_s": 4.6, "lifetime_ps": 6.0, "percent_of_heat": 2.9}, {"branch": 2, "at": "q = (1/9, 0, −1/7)", "equivalent_wavevectors": 2, "frequency_cm-1": 23, "speed_km_per_s": 2.8, "lifetime_ps": 15, "percent_of_heat": 2.8}, {"branch": 2, "at": "q = (0, 1/3, 0)", "equivalent_wavevectors": 2, "frequency_cm-1": 23, "speed_km_per_s": 2.5, "lifetime_ps": 12, "percent_of_heat": 2.6}, {"branch": 1, "at": "q = (1/9, 0, −1/7)", "equivalent_wavevectors": 2, "frequency_cm-1": 21, "speed_km_per_s": 2.4, "lifetime_ps": 17, "percent_of_heat": 2.4}, {"branch": 1, "at": "q = (0, 0, 1/7)", "equivalent_wavevectors": 2, "frequency_cm-1": 18, "speed_km_per_s": 2.4, "lifetime_ps": 17, "percent_of_heat": 2.4}, {"branch": 3, "at": "q = (1/9, 0, −1/7)", "equivalent_wavevectors": 2, "frequency_cm-1": 44, "speed_km_per_s": 4.9, "lifetime_ps": 4.0, "percent_of_heat": 2.3}], "heat_capacity_weighted_anharmonic_linewidth_percent_of_frequency": 8.0, "that_linewidth_without_four_phonon_scattering_percent": 4.6, "cubic_forces_at_classical_thermal_displacements_percent_of_harmonic": 20, "four_phonon_percent_of_heat_carrying_phonons_scattering": 34, "tunnelling_percent_of_conductivity": 40}, "structure": {"cell": {"a": 5.283, "b": 12.489, "c": 6.785, "beta": 112.85}, "sites": [["Sm", "4e", 0.1384, 0.0529, 0.2994], ["Mo", "4e", 0.4219, 0.1425, 0.8699], ["O", "4e", 0.1955, 0.0666, 0.9597], ["O", "4e", 0.2686, 0.653, 0.4127], ["O", "4e", 0.3081, 0.227, 0.2923], ["O", "4e", 0.4918, 0.0693, 0.6666], ["F", "4e", 0.0487, 0.5988, 0.9622]], "relaxed_in": "r²SCAN", "starting_structure": "a calculated one from the Materials Project"}, "ground_state": {"method": "r²SCAN", "program": "our DFT code", "energy_above_hull_meV_per_atom": 1, "magnetic_order_without_4f_moments": "none"}, "notes_on_the_results": {"notes": ["The conductivity would be 42% higher without four-phonon scattering, and unchanged in the relaxation-time approximation.", "Our own correction for the longest sound waves, which phono3py's mesh samples poorly, gives 10% of the conductivity.", "The grains' walls are taken to scatter every phonon. The conductivity in grains includes 0.50 W/(m K) of tunnelling, which was calculated again with the walls' scattering added to the modes' widths. The values by axis within one grain include tunnelling.", "Tunnelling isn't calculated again for the mean values without four-phonon scattering and with one isotope of each element, but is held at 0.50 W/(m K).", "By the fitted force constants, the lowest optical mode at Γ is 44 cm⁻¹, moving the atoms mostly along c, with 50% of its kinetic energy on Sm, 28% on Mo and 15% on O; and the lowest mode of the waves that double the cell, at q = (0, 1/2, 0), is 28 cm⁻¹, moving the atoms mostly along c, with 47% of its kinetic energy on Sm, 29% on Mo and 18% on O. Under 40 cm⁻¹ the fit can be off by tens of cm⁻¹, and can hide a weak instability. A mode can be low because its atoms are heavy, so these shares needn't show which atom is held most loosely.", "At 600 K its phonons are strongly damped. Heat then also shifts their frequencies, which is left out, and can change the value by a third or more.", "A separate calculation of its harmonic spectrum, by frozen waves, found no imaginary mode at its own wavevectors."]}, "run_times": {"this_property": ["Drawing of randomly displaced supercells: 3 s on 4 vCPUs (AMD EPYC).", "Our DFT code, r²SCAN single point, 70 runs: from 7 s (84 atoms, 3 k-points) to 54 s (140 atoms, 6 k-points) on 16 vCPUs (AMD EPYC), summing to 20 min.", "Our DFT code, r²SCAN single point, 4 runs (84 atoms, 2 k-points): 23 to 28 s each on 4 vCPUs (AMD EPYC), summing to 1.7 min.", "Our DFT code, r²SCAN DFPT permittivity and Born charges with their ground state (28 atoms, 24 k-points): 2.9 min on 16 vCPUs (AMD EPYC).", "phono3py and FourPhonon, phonon Boltzmann transport with three-phonon scattering and randomly sampled four-phonon processes, after a fit of force constants to given forces (28 atoms, 189 three-phonon q-points): 10 min on 16 vCPUs (AMD EPYC).", "Together these used 9.0 vCPU-hours."]}}